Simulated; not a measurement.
{"formula": "MnCu3", "space_group": "Pm-3m", "property": "surface energy and work function", "of": {"face": "(1 0 0)", "terminations": ["2 Cu, with MnCu at 1.86 Å beneath it as cut", "MnCu, with 2 Cu at 1.86 Å beneath it as cut"]}, "method": {"name": "r²SCAN on a slab", "program": "dft", "known_error": "In our r²SCAN tests on four faces of Fe and Ni, work functions were 0.25 to 1.0 eV too low, and Fe's mean surface energy matched measurement; other magnets' are untested."}, "notes": ["The slab was started in the crystal's magnetic order, and no other was tried at the face.", "The surface stress is rough: in our test on one face of a metal, it went from 0.8 to 1.9 N/m with the mesh and the thickness.", "The moments are sizes, for each element's outermost atoms, however deep those lie. Each is within a sphere whose radius is about 0.4 of its atom's shortest bond, so a change in that bond at the face changes the value by that alone.", "The cut breaks 30.1 Cu–Cu (2.61 Å) and 30.1 Mn–Cu (2.61 Å) bonds per nm², for the two new faces together.", "The slab's two sides differ, so its energy and stress are their means, and any pair of numbers is in the order of the terminations.", "The slab is bare and stoichiometric. A learned potential (PET-OMat) chose its cut and starting positions, from which r²SCAN relaxed it, with its middle held. A reconstruction may have been missed, and no other thickness was tried.", "The remaining notes are on the crystal's structure and ground state.", "r²SCAN can give a metal moments that are too large, or that the real one lacks, and can choose the wrong order."], "caution": "The crystal's structure or ground state is in some doubt; see the notes after the results.", "values": {"mean_surface_energy_J_per_m2": 1.57, "work_function_eV": [4.43, 4.01], "mean_tensile_surface_stress_averaged_over_directions_N_per_m": 1.3, "outer_atoms_move_out_from_slab_middle_A": [{"Cu": -0.08}, {"Mn": 0.13, "Cu": -0.22}], "moment_within_spheres_of_topmost_atoms_μB": [{"Mn": 3.89}, {"Mn": 4.21}], "their_moment_within_spheres_in_the_crystal_μB": [{"Mn": 3.94}, {"Mn": 3.94}]}, "structure": {"cell": {"a": 3.673}, "sites": [["Mn", "1a", 0, 0, 0], ["Cu", "3c", 0, 0.5, 0.5]], "relaxed_in": "r²SCAN", "starting_structure": "an ordered model of a disordered alloy, made by putting other elements into a structure from the Materials Project or the Crystallography Open Database and relaxing it with the learned potential PET-OMat", "slab": {"atoms": 16, "thickness_A": 14.9, "surface_cell": {"a": 3.65, "b": 3.65, "gamma": 90.0}}}, "ground_state": {"method": "r²SCAN", "program": "dft", "energy_above_hull_meV_per_atom": 51, "magnetic_order": "antiferromagnetic"}, "notes_on_the_results": {"notes": ["The remaining notes are on the crystal's structure and ground state.", "Another structure of this formula, one from the Materials Project in space group P6_3/mmc, lies 16 meV per atom below the crystal.", "In its magnetic order, a distortion strains the crystal by up to 1.4%, which is averaged out in the structure that is given."]}, "run_times": {"this_property": ["The learned potential PET-OMat, first guess at the structure, which DFT may not use (8 atoms): 9 s on 4 vCPUs (AMD EPYC).", "The learned potential PET-OMat, screening and relaxations of candidate slabs, 3 runs (at most 96 atoms): from 24 s (1 face) to 73 s (8 faces) on 16 vCPUs, summing to 2.0 min.", "r²SCAN relaxation in a fixed cell, 4 runs (spin-polarised, cell with vacuum): from 26 s (16 atoms, 100 k-points, 4 steps) to 86 s (40 atoms, 28 k-points, 4 steps) on 16 vCPUs (AMD EPYC), summing to 3.8 min.", "r²SCAN single point, 7 runs (spin-polarised): from 12 s (8 atoms, 2,025 k-points) to 1.7 min (32 atoms, 88 k-points, cell with vacuum) on 16 vCPUs (AMD EPYC), summing to 6.5 min.", "Together these used 3.3 vCPU-hours.", "These runs were for 4 cuts of its faces together."]}}